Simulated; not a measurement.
{"formula": "ScNiRuIn", "space_group": "F-43m", "property": "Mössbauer parameters", "of": {"nucleus": "99Ru"}, "method": {"name": "r²SCAN", "program": "dft", "known_error": "In our tests its isomer shifts missed 11 measured ones by 0.06 mm/s on average, of a range of 1.9."}, "notes": ["The parameters are for atoms at rest. Velocities are for the γ ray of 89.4 keV.", "The isomer shift is against Ru metal, from the density at the nucleus by a straight line that is fitted to the measured shifts of 11 sites. Four of those are complex ions, which we calculated in salts of our own choice."], "structure": {"cell": {"a": 6.316}, "sites": [["Sc", "4a", 0, 0, 0], ["Ni", "4c", 0.25, 0.25, 0.25], ["Ru", "4d", 0.75, 0.75, 0.75], ["In", "4b", 0.5, 0.5, 0.5]], "relaxed_in": "r²SCAN", "starting_structure": "a calculated one from the Open Quantum Materials Database"}, "values": {"sites": {"Ru": {"isomer_shift_mm_per_s": -0.48, "quadrupole_coupling_mm_per_s": 0}}}, "ground_state": {"method": "r²SCAN", "program": "dft", "energy_above_hull_meV_per_atom": 15, "magnetic_order": "none"}, "notes_on_the_results": {"notes": ["By Löwdin's projections, Ru's d orbitals hold 7.68 electrons. These counts move charge from anions to cations, so they compare only between sites with like neighbours, and to about 0.03 electron."]}, "run_times": {"this_property": ["r²SCAN single point with electric field gradients, 2 runs (4 atoms): 22 s (18×18×18 k-mesh) and 38 s (25×25×25 k-mesh) on 4 vCPUs.", "r²SCAN single point (4 atoms, 15×15×15 k-mesh): 15 s on 4 vCPUs (AMD EPYC).", "Together these used 5.0 vCPU-minutes."]}}